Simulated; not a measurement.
{"formula": "Ba4B11O20F", "space_group": "Cmc2_1", "property": "relaxed structure and formation energy", "method": {"name": "r²SCAN", "program": "dft", "known_error": "On oxides and halides in our tests, it missed measured formation enthalpies by 0.07 eV per atom and volumes by 1% on average. Its competing phases and elements may have used any of our builds. Put on one zero, their energies agreed within 0.13 meV per atom in nine of ten, but about one magnetic run in fifty ended in another state."}, "notes": ["The hull is built from a list of measured and predicted phases of these elements, in the same method. Most of those were relaxed by a learned potential and then loosely by DFT, which in a few left the potential's cell as it was.", "A label such as Ba1 counts that element's sites, in the structure's order.", "The formation energy is relative to bcc Ba, α-rhombohedral B, O₂ molecules and F₂ molecules.", "Our list of phases has no other structure of this formula, so none was compared.", "The gap in r²SCAN is typically 20 to 30% too narrow, by our tests."], "values": {"formation_energy_eV_per_atom": -2.901, "energy_above_hull_meV_per_atom": 0, "cohesive_energy_eV_per_atom": 6.62, "band_gap_eV": 5.59, "gap_is_direct": true, "least_direct_gap_eV": 5.59, "density_g_per_cm3": 3.83, "volume_Å3_per_atom": 12.14, "magnetic_order": "none", "dimensions_of_bonding": 3, "is_polar": true, "nearest_neighbours_Å": {"B–O": 1.34, "Ba–F": 2.56, "Ba–O": 2.64}, "neighbours": {"Ba1": "2 F at 2.56 Å and 7 O at 2.76 to 3.39 Å [2 more O at 3.53 Å]", "Ba2": "7 O (4 at 2.64 to 2.73 and 3 at 3.15 Å) and 1 F at 2.65 Å [4 more O at 3.46 to 3.56 Å]", "Ba3": "10 O at 2.72 to 3.27 Å [3 more O at 3.84 to 3.93 Å]", "B1, B4 and B6": "3 O at 1.34 to 1.40 Å", "B2, B3 and B5": "4 O at 1.43 to 1.50 Å", "O1": "1 B at 1.34 Å and 4 Ba (1 at 2.73, 2 at 3.27 and 1 at 3.34 Å)", "O2 and O4": "2 B at 1.43 to 1.45 Å (118° apart) and 2 Ba (1 at 2.64 to 2.67 and 1 at 3.04 to 3.15 Å)", "O3, O7, O8, O9 and O11": "2 B at 1.36 to 1.50 Å (116 to 128° apart) and 1 Ba at 2.72 to 3.00 Å", "O5 and O10": "2 B at 1.37 to 1.50 Å (116 to 121° apart) and 2 Ba at 2.91 to 3.15 Å", "O6": "2 B at 1.44 and 1.47 Å (118° apart) and 2 Ba at 2.76 and 2.89 Å", "F": "3 Ba (2 at 2.56 and 1 at 2.65 Å)"}, "shortest_distances_of_other_pairs_Å": {"Ba–B": 3.23}, "lowest_mixture_of_other_formulas": [{"formula": "BaB4O7", "space_group": "Pnma", "share_of_atoms": 0.5, "formation_energy_eV_per_atom": -2.807, "structure_is_from": "the Materials Project"}, {"formula": "Ba3B6O11F2", "space_group": "P2_1", "share_of_atoms": 0.306, "formation_energy_eV_per_atom": -3.041, "structure_is_from": "the Materials Project"}, {"formula": "BaB2O4", "space_group": "P2_1/c", "share_of_atoms": 0.194, "formation_energy_eV_per_atom": -2.903, "structure_is_from": "our own calculations"}], "energy_above_that_mixture_meV_per_atom": -4}, "measured": ["Measured at an unlisted temperature: a = 18.811 Å, b = 10.715 Å and c = 8.603 Å (Wu et al., Journal of the American Chemical Society, 2013; COD 4119492). The relaxed volume is 0.8% larger. In the measured cell, the relaxed fractional coordinates put every atom within 0.08 Å of its measured place.", "Measured: volume 12.04 Å³/atom (296 K, diffraction)."], "structure": {"cell": {"a": 18.841, "b": 10.727, "c": 8.648}, "sites": [["Ba", "4a", 0, 0.0845, 0], ["Ba", "4a", 0, 0.3283, 0.3689], ["Ba", "8b", 0.1728, 0.2519, 0.7037], ["B", "4a", 0, 0.3279, 0.7795], ["B", "8b", 0.0652, 0.4167, 0.0112], ["B", "8b", 0.148, 0.2536, 0.1033], ["B", "8b", 0.1627, 0.0993, 0.3143], ["B", "8b", 0.1798, 0.032, 0.0493], ["B", "8b", 0.19, 0.4671, 0.0295], ["O", "4a", 0, 0.2421, 0.6663], ["O", "4a", 0, 0.4761, 0.0544], ["O", "8b", 0.063, 0.369, 0.8481], ["O", "8b", 0.08, 0.3129, 0.1144], ["O", "8b", 0.1224, 0.4878, 0.5188], ["O", "8b", 0.1425, 0.1435, 0.0029], ["O", "8b", 0.1535, 0.0794, 0.4688], ["O", "8b", 0.1652, 0.0014, 0.214], ["O", "8b", 0.1713, 0.2185, 0.262], ["O", "8b", 0.203, 0.3409, 0.0395], ["O", "8b", 0.2434, 0.4471, 0.5291], ["F", "4a", 0, 0.0888, 0.2957]], "relaxed_in": "r²SCAN", "before_relaxation": {"source": "a measured one from the Crystallography Open Database", "space_group": "Cmc2_1", "cell": {"a": 18.811, "b": 10.715, "c": 8.603}, "sites": [["Ba", "4a", 0, 0.0865, 0], ["Ba", "4a", 0, 0.3266, 0.3717], ["Ba", "8b", 0.1743, 0.2508, 0.7132], ["B", "4a", 0, 0.3301, 0.7835], ["B", "8b", 0.0645, 0.4166, 0.0134], ["B", "8b", 0.1469, 0.2542, 0.1118], ["B", "8b", 0.1617, 0.0993, 0.3238], ["B", "8b", 0.1805, 0.0322, 0.059], ["B", "8b", 0.1903, 0.4664, 0.0361], ["O", "4a", 0, 0.2413, 0.6697], ["O", "4a", 0, 0.4785, 0.0554], ["O", "8b", 0.0621, 0.3686, 0.8509], ["O", "8b", 0.079, 0.3133, 0.1162], ["O", "8b", 0.1223, 0.4896, 0.5211], ["O", "8b", 0.143, 0.1431, 0.0106], ["O", "8b", 0.1534, 0.0794, 0.4788], ["O", "8b", 0.1665, 0.0025, 0.2238], ["O", "8b", 0.168, 0.2201, 0.2725], ["O", "8b", 0.2033, 0.3413, 0.0495], ["O", "8b", 0.2431, 0.4474, 0.5357], ["F", "4a", 0, 0.0881, 0.2976]]}}, "notes_on_the_results": {"notes": ["DFT reaches this structure both by itself and after a learned potential has taken the relaxation's first steps. No distortion of lower symmetry was looked for, except any that an order of spins or orbitals brings, so the crystal may be unstable against one.", "Through its 7 O and 2 F, Ba1 shares a face with 1 Ba, edges with 2 Ba and 4 B, and corners with 6 Ba and 5 B. Through its 7 O and 1 F, Ba2 shares a face with 1 Ba, edges with 2 Ba and 4 B, and corners with 4 Ba and 5 B. Through its 10 O, Ba3 shares edges with 2 Ba and 5 B, and corners with 4 Ba and 9 B. Through its 3 to 4 O, each B shares edges with 0 to 3 Ba, and corners with 1 to 4 Ba and 2 to 4 B (B–O–B 116 to 128°).", "The BaB₂O₄ in the mixture lies 8 meV per atom below a measured form, which is in space group R3c (COD 2015570).", "The relaxed crystal is itself among the listed phases, and the Materials Project or the COD lists a sample in its space group.", "No moments survive from a start with parallel spins.", "The band gap is direct, at Γ. The valence bands are as high at a point near k = (0.08, 0.06, 0.28), to within 0.01 eV. Here k is in the reciprocal axes of the conventional cell."]}, "run_times": {"relaxation_and_ground_state": ["The learned potential PET-MAD, first guess at the structure, which DFT may not use (72 atoms): 32 s on 4 vCPUs (AMD EPYC).", "r²SCAN single point, 3 runs (72 atoms): from 27 s (16 k-points, spin-polarised) to 45 s (48 k-points) on 16 vCPUs (AMD EPYC), summing to 1.7 min.", "r²SCAN relaxation, 2 runs (72 atoms): 22 s (8 k-points, 6 steps) and 41 s (16 k-points, 7 steps) on 16 vCPUs (AMD EPYC).", "r²SCAN single point with band energies, 2 runs (72 atoms, 16 k-points): 31 s (bands at 11 k-points) and 67 s (bands at 40 k-points) on 16 vCPUs (AMD EPYC).", "Together these used 72 vCPU-minutes."]}}